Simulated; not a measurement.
{"subject": "A step of wet etching: the Si–Si bond of SiH(OH)–Si on an edge of a ten-atom cage cut from silicon and capped with H, as on a (100) face, attacked in water by water, helped by NH₃, with 3 further water molecules", "context": "The cluster is a free molecule that stands for one site of silicon, with no lattice to hold it. The etchant is met in ammonia and the SC-1 clean. Clusters and etchants are crossed systematically, so this needn't be a workable etch, and one step's rate isn't a film's etch rate.", "cluster_smiles": "O[SiH:1]1[SiH]2[SiH2][SiH]3[SiH2][SiH]([SiH2]2)[SiH2][SiH:2]1[SiH2]3", "etchant_smiles": "[OH2:3].N", "numbered_atoms": "1 is the centre, 2 leaves it, and 3 or an atom like it attacks. Protons on N, O, S and halogens are free to move, so the names are of the starting forms.", "total_charge": 0, "method": {"search": "A learned potential (OrbMol-v2), with a correction for the solvent that we fitted to DFT, searched at random for the complexes, intermediates and saddles, with protons passing directly or by way of the other molecules. It kept only paths on which the named etchant breaks the named bond, though a water may bind the centre too, and which leave the cluster's other bonds whole. So an attack by another of the molecules, on another bond or on a capping group may be faster. Most of that search ran on a quicker network that we taught to copy the potential, which then refined the lowest. All structures are closed shells, so no path by way of radicals, or of the solid's own electrons and holes, was searched.", "structures_and_vibrations": "B3LYP-D4 in PySCF, in a C-PCM continuum of water with SMD's radii (but at least 2 Å for metals), then converged the lowest candidates, followed each saddle downhill to both its ends by relaxations in short steps, and gave the vibrations, by differences of its forces. Its basis is def2-SVP on H to F, and def2-TZVP on heavier atoms without the main groups' f functions, with diffuse functions on N, chalcogens and halogens. Every structure, vibration and energy here is from DFT or beyond. ", "energies": "Final energies are single points by PySCF, in the def2-TZVPD basis with density fitting, in SMD's continuum of water at 25 °C, with SMD18's radii for Br and I and at least 2 Å for each metal. Elements past Kr have def2's scalar-relativistic core potentials, and there is no other relativity, no spin–orbit coupling and no counterpoise correction. The second continuum is C-PCM, with 1.2 times the van der Waals radii (1.32 Å for H, and at least 2.4 Å for metals) and no surface tensions. The values in a vacuum are on the same structures. There most ions with two or more negative charges don't bind their last electrons, which only the basis holds in. CCSD(T) is a composite estimate of its basis limit in a vacuum, with ωB97M-V's solvation energy added: Hartree–Fock in quadruple zeta, MP2's correlation extrapolated from triple and quadruple zeta (both by PySCF), and Psi4's DLPNO-CCSD(T) less its local MP2 in triple zeta, with its normal cut-offs, but for a tight one on pairs and looser ones on triples. The bases are jun-cc-pV(n+d)Z for H, B to F and Al to Cl, cc-pwCVnZ for the d block, and aug-cc-pwCVnZ less its highest diffuse shell for the heavier p block, with core potentials from Cu on. The d block's outer cores and the heavier p block's d shells are correlated, and other cores are frozen. On 14 small reactions of ours, the local approximation was 0.014 eV (0.6% of their mean size) from canonical CCSD(T) on average, and at most 0.04 eV (3%), and bound every complex a little too weakly.", "charges_and_bond_orders": "Charges, Wiberg's bond orders (both in intrinsic atomic orbitals) and frontier levels are ωB97M-V's in SMD. Atoms are numbered by their lines in that point's own structure, and angles are in degrees.", "free_energies": "A free energy adds to each method's energy the zero-point and thermal terms of a rigid rotor and harmonic oscillator, with Grimme's free-rotor entropy for soft modes, at 1 mol/L. Each state is the lowest arrangement that was found for it, with no symmetry number or entropy of conformers, so values are for one bond. Changes of conformer and of hydrogen bonds, the moves of protons away from an intermediate's centre or within the reactants' and products' complexes, and a metal's uptake of water are all taken to be fast.", "barriers_and_rates": "The barrier is the largest rise in free energy along the path, from the separate reactants, their complex, or any intermediate that is reached before that rise's top. B3LYP-D4, with estimated thermal terms, judges which minima off the path are so reached. But where such a minimum seemed deep enough to raise the barrier, and its way in lay within about 30 kJ/mol of that top, ωB97M-V at 25 °C settles it for all methods. Every method's barrier is along the path that is lowest by ωB97M-V, which needn't be its own lowest. Rates are Eyring's, with no tunnelling or recrossing. The continuum is that of pure water at 25 °C at every temperature, which is a rough stand-in for a hot or concentrated bath, and its own entropy is counted in the energy. Bringing molecules together costs a gas's entropy here, so a barrier from the separate reactants probably grows too fast with temperature, by roughly 15 kJ/mol in 100 K, and these rates give no reliable activation energy."}, "known_errors": "These calculations missed their check against measurements, in every method. On 31 measured rates of molecules in water, ωB97M-V's barriers are 13 kJ/mol (17%) off on average, which is over a hundredfold in rate. It orders 49 of 53 clearly different pairs of molecules' rates rightly, but its differences are about as far off as the measured ones are large. Against 19 etch rates of Si, Ge and their compounds, each taken as one site's barrier, it's 27 kJ/mol (30%) off, and orders only 16 of 21 clear pairs rightly, so it doesn't predict selectivities. Its 22 activation energies are 30 kJ/mol (51%) too low on average. No molecule tested an oxidation, fluoride's attack on Si, or any bond of Si or Ge but Si–O, and nothing tested HfO₂, ZrO₂, a low-k film or any III–V compound but AlN. For Si–Si and Si–H bonds, ωB97M-V's barriers are 4 kJ/mol (5%) off on average against five etch rates of silicon, in baths with no oxidant. Water's own path also runs in such a bath, so a barrier above water's doesn't mean that this etchant slows the step. In our own tests, three new searches in place of the one, with an earlier and less thorough way of following them up, moved 102 barriers by 4 kJ/mol (6%) on average, 13 of them by over 10, and by at most 26. Converging and vibrating the structures again in a triple-zeta basis on every atom moved 21 smaller cases' barriers by 1.2 kJ/mol (1.4%) on average, and by at most 4. The forces leave out the grid's response. Adding it, on a finer grid, moved 34 structures' free energies by 0.3 kJ/mol on average (0.4% of a typical barrier), and by at most 3.", "separate_reactants": {"about": "The zero of every level is the cluster alone at 1 mol/L, and the etchant together with its waters at 1 mol/L, each in the continuum.", "cluster": {"centre": "Si2", "centre's_charge": 0.74, "centre's_neighbours": [{"atoms": "Si2–Si10", "group": "SiH(Si)(Si), which leaves", "length_ang": 2.351, "bond_order": 0.94, "charge": -0.02}, {"atoms": "Si2–O1", "group": "OH", "length_ang": 1.675, "bond_order": 0.75, "charge": -0.9, "hydrogen_bonds_accepted": 0, "angle_from_the_leaving_atom": 111}, {"atoms": "Si2–Si3", "group": "SiH(Si)(Si)", "length_ang": 2.344, "bond_order": 0.97, "charge": 0.01, "angle_from_the_leaving_atom": 110}, {"atoms": "Si2–H13", "group": "H", "length_ang": 1.492, "bond_order": 0.9, "charge": -0.15, "angle_from_the_leaving_atom": 109}], "highest_filled_eV": -9.195, "lowest_empty_eV": 0.374}, "etchant_with_its_waters": {"molecules": "NH₃ + 4 H₂O", "highest_filled_eV": -10.638, "imaginary_modes_counted_as_real_per_cm": ["34i"]}}, "mechanism": "direct: no adduct of the new group was found to lie on the path", "lowest_path_found": [{"point": "the reactants' complex", "molecules": "Si₁₀H₁₅O⁻ + NH₄⁺ + 4 H₂O", "free_energy_at_25_C_kJ_per_mol": {"ωB97M-V": 19.5, "PBE0-D3(BJ)": 6.5, "r²SCAN-D4": 5.3, "LC-ωPBE-D3(BJ)": 15.1, "ωB97M-V in C-PCM": 24.2}, "energy_without_thermal_terms_by_ωB97M-V_kJ_per_mol": -52.5, "centre": "Si2", "centre's_charge": 0.77, "centre's_neighbours": [{"atoms": "Si2–Si10", "group": "SiH(Si)(Si), which leaves", "length_ang": 2.361, "bond_order": 0.92, "charge": -0.03}, {"atoms": "Si2–O1", "group": "O", "length_ang": 1.619, "bond_order": 0.89, "charge": -1.01, "hydrogen_bonds_accepted": 3, "angle_from_the_leaving_atom": 111}, {"atoms": "Si2–Si3", "group": "SiH(Si)(Si)", "length_ang": 2.362, "bond_order": 0.92, "charge": -0.03, "angle_from_the_leaving_atom": 108}, {"atoms": "Si2–H18", "group": "H", "length_ang": 1.501, "bond_order": 0.88, "charge": -0.17, "angle_from_the_leaving_atom": 107}]}, {"point": "saddle 1", "what": "Between the two ends of its descents, Si2–O15 forms, Si2–Si10 breaks and H41 moves from O15 to N13.", "unstable_mode_per_cm": "835i", "that_mode_mostly_changes": ["N13–H41", "O15–H41"], "free_energy_at_25_C_kJ_per_mol": {"ωB97M-V": 47.3, "PBE0-D3(BJ)": 41.3, "r²SCAN-D4": 36.1, "LC-ωPBE-D3(BJ)": 50.5, "ωB97M-V in C-PCM": 53.7}, "energy_without_thermal_terms_by_ωB97M-V_kJ_per_mol": -11.4, "centre": "Si2", "centre's_charge": 0.94, "centre's_neighbours": [{"atoms": "Si2–Si10", "group": "SiH(Si)(Si), which leaves", "length_ang": 2.524, "bond_order": 0.71, "charge": -0.15}, {"atoms": "Si2–O1", "group": "OH", "length_ang": 1.692, "bond_order": 0.7, "charge": -0.88, "hydrogen_bonds_accepted": 1, "angle_from_the_leaving_atom": 94}, {"atoms": "Si2–Si3", "group": "SiH(Si)(Si)", "length_ang": 2.364, "bond_order": 0.9, "charge": -0.05, "angle_from_the_leaving_atom": 96}, {"atoms": "Si2–O15", "group": "OH₂", "length_ang": 1.887, "bond_order": 0.4, "charge": -0.81, "hydrogen_bonds_accepted": 0, "angle_from_the_leaving_atom": 170}, {"atoms": "Si2–H18", "group": "H", "length_ang": 1.497, "bond_order": 0.85, "charge": -0.19, "angle_from_the_leaving_atom": 86}], "other_changing_bonds": [{"atoms": "N13–H41", "length_ang": 1.314, "bond_order": 0.42}, {"atoms": "O15–H41", "length_ang": 1.193, "bond_order": 0.44}]}, {"point": "intermediate 1", "what": "an intermediate with the bond broken and a new group on the centre", "molecules": "Si₁₀H₁₇O₂⁻ + NH₄⁺ + 3 H₂O", "free_energy_at_25_C_kJ_per_mol": {"ωB97M-V": 15.6, "PBE0-D3(BJ)": 17.7, "r²SCAN-D4": 12.2, "LC-ωPBE-D3(BJ)": 35.6, "ωB97M-V in C-PCM": 19.4}, "energy_without_thermal_terms_by_ωB97M-V_kJ_per_mol": -59.5, "centre": "Si2", "centre's_charge": 1.22, "centre's_neighbours": [{"atoms": "Si2–Si10", "group": "SiH(Si)(Si), which leaves", "length_ang": 4.15, "bond_order": 0, "charge": -0.41}, {"atoms": "Si2–O1", "group": "OH", "length_ang": 1.66, "bond_order": 0.75, "charge": -0.89, "hydrogen_bonds_accepted": 1, "angle_from_the_leaving_atom": 47}, {"atoms": "Si2–Si3", "group": "SiH(Si)(Si)", "length_ang": 2.346, "bond_order": 0.94, "charge": -0.04, "angle_from_the_leaving_atom": 76}, {"atoms": "Si2–O14", "group": "OH", "length_ang": 1.661, "bond_order": 0.75, "charge": -0.91, "hydrogen_bonds_accepted": 1, "angle_from_the_leaving_atom": 98}, {"atoms": "Si2–H18", "group": "H", "length_ang": 1.486, "bond_order": 0.88, "charge": -0.18, "angle_from_the_leaving_atom": 147}]}, {"point": "saddle 2", "what": "Between the two ends of its descents, H17 moves from O1 to Si10.", "unstable_mode_per_cm": "1532i", "that_mode_mostly_changes": ["O1–H17", "Si10–H17"], "free_energy_at_25_C_kJ_per_mol": {"ωB97M-V": 34.9, "PBE0-D3(BJ)": 30.5, "r²SCAN-D4": 15.0, "LC-ωPBE-D3(BJ)": 47.6, "ωB97M-V in C-PCM": 39.5}, "energy_without_thermal_terms_by_ωB97M-V_kJ_per_mol": -27.0, "centre": "Si2", "centre's_charge": 1.22, "centre's_neighbours": [{"atoms": "Si2–Si10", "group": "SiH(Si)(Si), which leaves", "length_ang": 4.162, "bond_order": 0, "charge": -0.17}, {"atoms": "Si2–O1", "group": "OH", "length_ang": 1.621, "bond_order": 0.87, "charge": -0.99, "hydrogen_bonds_accepted": 1, "angle_from_the_leaving_atom": 40}, {"atoms": "Si2–Si3", "group": "SiH(Si)(Si)", "length_ang": 2.357, "bond_order": 0.91, "charge": -0.06, "angle_from_the_leaving_atom": 80}, {"atoms": "Si2–O14", "group": "OH", "length_ang": 1.674, "bond_order": 0.71, "charge": -0.91, "hydrogen_bonds_accepted": 1, "angle_from_the_leaving_atom": 106}, {"atoms": "Si2–H18", "group": "H", "length_ang": 1.495, "bond_order": 0.86, "charge": -0.21, "angle_from_the_leaving_atom": 142}], "other_changing_bonds": [{"atoms": "O1–H17", "length_ang": 1.308, "bond_order": 0.33}, {"atoms": "Si10–H17", "length_ang": 1.793, "bond_order": 0.6}]}, {"point": "the products' complex", "molecules": "Si₁₀H₁₇O₂⁻ + NH₄⁺ + 3 H₂O", "free_energy_at_25_C_kJ_per_mol": {"ωB97M-V": -59.2, "PBE0-D3(BJ)": -45.4, "r²SCAN-D4": -63.1, "LC-ωPBE-D3(BJ)": -49.6, "ωB97M-V in C-PCM": -49.1}, "energy_without_thermal_terms_by_ωB97M-V_kJ_per_mol": -116.5, "centre": "Si2", "centre's_charge": 1.26, "centre's_neighbours": [{"atoms": "Si2–Si10", "group": "SiH₂(Si)(Si), which leaves", "length_ang": 6.792, "bond_order": 0, "charge": 0.21}, {"atoms": "Si2–O1", "group": "OH", "length_ang": 1.666, "bond_order": 0.74, "charge": -0.94, "hydrogen_bonds_accepted": 0}, {"atoms": "Si2–Si3", "group": "SiH(Si)(Si)", "length_ang": 2.37, "bond_order": 0.86, "charge": -0.08}, {"atoms": "Si2–O15", "group": "O", "length_ang": 1.611, "bond_order": 0.89, "charge": -1.02, "hydrogen_bonds_accepted": 3}, {"atoms": "Si2–H18", "group": "H", "length_ang": 1.493, "bond_order": 0.86, "charge": -0.21}]}], "barrier": {"at_25_C_kJ_per_mol": {"ωB97M-V": 47.3, "PBE0-D3(BJ)": 41.3, "r²SCAN-D4": 36.1, "LC-ωPBE-D3(BJ)": 50.5, "ωB97M-V in C-PCM": 53.7}, "range_over_the_methods_kJ_per_mol": 17.6, "that_range_as_percent_of_ωB97M-V's_barrier": 37, "by_ωB97M-V_it_runs": "from the separate reactants to saddle 1", "its_parts_by_ωB97M-V_kJ_per_mol": {"energy_in_a_vacuum": -11.7, "the_continuum": 0.3, "zero_point_energy": 2.0, "thermal_enthalpy": -0.6, "minus_T_times_entropy": 57.3}, "the_same_rise_by_the_structures'_B3LYP-D4_kJ_per_mol": 67.3}, "rates": [{"celsius": 25, "barrier_by_ωB97M-V_kJ_per_mol": 47.3, "log10_of_the_rate_per_second_with_1_mol_per_L_of_etchant": {"ωB97M-V": 4.5, "PBE0-D3(BJ)": 5.6, "r²SCAN-D4": 6.5, "LC-ωPBE-D3(BJ)": 3.9, "ωB97M-V in C-PCM": 3.4}, "log10_of_the_dilute_rate_constant_from_the_separate_reactants_by_ωB97M-V_L_per_mol_s": 4.5}, {"celsius": 80, "barrier_by_ωB97M-V_kJ_per_mol": 58.4, "log10_of_the_rate_per_second_with_1_mol_per_L_of_etchant": {"ωB97M-V": 4.2, "PBE0-D3(BJ)": 5.1, "r²SCAN-D4": 5.9, "LC-ωPBE-D3(BJ)": 3.7, "ωB97M-V in C-PCM": 3.3}}], "another_path": {"mechanism": "associative: the centre takes a new group, and the bond breaks afterwards", "points": ["the reactants' complex", {"point": "saddle 3", "what": "Between the two ends of its descents, Si2–O15 forms and H41 moves from O15 to N13.", "unstable_mode_per_cm": "743i", "that_mode_mostly_changes": ["O15–H41", "N13–H41"], "free_energy_at_25_C_kJ_per_mol": {"ωB97M-V": 56.0, "LC-ωPBE-D3(BJ)": 51.4, "ωB97M-V in C-PCM": 61.0}, "energy_without_thermal_terms_by_ωB97M-V_kJ_per_mol": -0.2, "centre": "Si2", "centre's_charge": 0.7, "centre's_neighbours": [{"atoms": "Si2–Si10", "group": "SiH(Si)(Si), which leaves", "length_ang": 2.349, "bond_order": 0.96, "charge": 0.02}, {"atoms": "Si2–O1", "group": "OH", "length_ang": 1.745, "bond_order": 0.6, "charge": -0.89, "hydrogen_bonds_accepted": 1, "angle_from_the_leaving_atom": 96}, {"atoms": "Si2–Si3", "group": "SiH(Si)(Si)", "length_ang": 2.348, "bond_order": 0.95, "charge": 0.02, "angle_from_the_leaving_atom": 111}, {"atoms": "Si2–O15", "group": "OH", "length_ang": 2.387, "bond_order": 0.2, "charge": -0.83, "hydrogen_bonds_accepted": 2, "angle_from_the_leaving_atom": 87}, {"atoms": "Si2–H18", "group": "H", "length_ang": 1.479, "bond_order": 0.91, "charge": -0.14, "angle_from_the_leaving_atom": 122}], "other_changing_bonds": [{"atoms": "N13–H41", "length_ang": 1.231, "bond_order": 0.5}, {"atoms": "O15–H41", "length_ang": 1.282, "bond_order": 0.37}]}, {"point": "intermediate 2", "what": "an adduct", "molecules": "Si₁₀H₁₇O₂⁻ + NH₄⁺ + 3 H₂O", "free_energy_at_25_C_kJ_per_mol": {"ωB97M-V": 40.4, "PBE0-D3(BJ)": 38.2, "r²SCAN-D4": 33.9, "LC-ωPBE-D3(BJ)": 49.8, "ωB97M-V in C-PCM": 44.1}, "energy_without_thermal_terms_by_ωB97M-V_kJ_per_mol": -35.5, "centre": "Si2", "centre's_charge": 0.99, "centre's_neighbours": [{"atoms": "Si2–Si10", "group": "SiH(Si)(Si), which leaves", "length_ang": 2.549, "bond_order": 0.68, "charge": -0.14}, {"atoms": "Si2–O1", "group": "OH", "length_ang": 1.802, "bond_order": 0.48, "charge": -0.91, "hydrogen_bonds_accepted": 1, "angle_from_the_leaving_atom": 172}, {"atoms": "Si2–Si3", "group": "SiH(Si)(Si)", "length_ang": 2.371, "bond_order": 0.88, "charge": -0.06, "angle_from_the_leaving_atom": 94}, {"atoms": "Si2–O16", "group": "OH", "length_ang": 1.7, "bond_order": 0.68, "charge": -0.89, "hydrogen_bonds_accepted": 1, "angle_from_the_leaving_atom": 86}, {"atoms": "Si2–H18", "group": "H", "length_ang": 1.503, "bond_order": 0.84, "charge": -0.21, "angle_from_the_leaving_atom": 84}]}, {"point": "saddle 4", "what": "Between the two ends of its descents, Si2–Si10 breaks.", "unstable_mode_per_cm": "17i", "that_mode_mostly_changes": ["Si2–Si10"], "free_energy_at_25_C_kJ_per_mol": {"ωB97M-V": 35.2, "PBE0-D3(BJ)": 40.4, "r²SCAN-D4": 38.9, "LC-ωPBE-D3(BJ)": 56.0, "ωB97M-V in C-PCM": 39.1}, "energy_without_thermal_terms_by_ωB97M-V_kJ_per_mol": -33.8, "note": "By ωB97M-V, with the thermal terms, it lies under a neighbouring minimum, and so is no barrier from that side.", "centre": "Si2", "centre's_charge": 1.21, "centre's_neighbours": [{"atoms": "Si2–Si10", "group": "SiH(Si)(Si), which leaves", "length_ang": 3.467, "bond_order": 0.13, "charge": -0.4}, {"atoms": "Si2–O1", "group": "OH", "length_ang": 1.691, "bond_order": 0.67, "charge": -0.86, "hydrogen_bonds_accepted": 2, "angle_from_the_leaving_atom": 168}, {"atoms": "Si2–Si3", "group": "SiH(Si)(Si)", "length_ang": 2.348, "bond_order": 0.92, "charge": -0.06, "angle_from_the_leaving_atom": 83}, {"atoms": "Si2–O15", "group": "OH", "length_ang": 1.669, "bond_order": 0.71, "charge": -0.88, "hydrogen_bonds_accepted": 1, "angle_from_the_leaving_atom": 72}, {"atoms": "Si2–H18", "group": "H", "length_ang": 1.482, "bond_order": 0.87, "charge": -0.18, "angle_from_the_leaving_atom": 73}]}, "intermediate 1", "saddle 2", "the products' complex"], "barrier_at_25_C_kJ_per_mol": {"ωB97M-V": 56.0, "LC-ωPBE-D3(BJ)": 56.0, "ωB97M-V in C-PCM": 61.0}}, "net_reaction": {"about": "That bond's reaction with the neutral reagent, between separate molecules in the continuum with no explicit water, each at 1 mol/L but for water, which is pure. Against eight measured equilibria, ωB97M-V's net reactions are 28 kJ/mol (109%) too favourable for the four in which HF replaces a borate's OH, and 6 (47%) off on average for the rest.", "smiles": "O + O[SiH]1[SiH]2[SiH2][SiH]3[SiH2][SiH]([SiH2]2)[SiH2][SiH]1[SiH2]3 >> O[SiH](O)[SiH]1[SiH2][SiH]2[SiH2][SiH2][SiH2][SiH]([SiH2]2)[SiH2]1", "free_energy_at_25_C_kJ_per_mol": {"ωB97M-V": -61.0, "PBE0-D3(BJ)": -39.6, "r²SCAN-D4": -53.5, "LC-ωPBE-D3(BJ)": -46.1, "CCSD(T)": -51.1, "ωB97M-V in C-PCM": -61.1}, "energy_without_thermal_terms_by_ωB97M-V_kJ_per_mol": -86.3}, "other_saddles_or_held_points": {"about": "These are the structures' own B3LYP-D4 energies, with no thermal terms, above the reactants' complex. None is on the paths above.", "list": [{"between": ["intermediate 1", "an adduct"], "is_a_saddle": true, "energy_kJ_per_mol": 76.0, "changing_bonds_ang": ["Si–Si 2.53", "N–H 1.34", "O–H 1.17"]}]}, "starts_in_the_search": 10483, "doubts": ["Some of these results are doubtful; see the notes after them."], "series": ["A bond on an edge of a ten-atom cage cut from silicon and capped with H, as on a (100) face, in which what changes is the centre's groups", "SiH(OH)–Si on an edge of a ten-atom cage cut from silicon and capped with H, as on a (100) face with each etchant"], "structures_ang": {"the separate cluster": ["O -1.976 -3.058 0.695", "Si -0.884 -2.355 -0.363", "Si 1.015 -1.841 0.912", "Si 2.613 -0.806 -0.463", "Si 1.733 1.164 -1.385", "Si 1.101 2.618 0.346", "Si -0.516 1.591 1.704", "Si 0.389 -0.368 2.629", "Si -2.395 1.059 0.401", "Si -1.772 -0.402 -1.326", "Si -0.151 0.630 -2.676", "H -2.850 -3.300 0.350", "H -0.534 -3.320 -1.445", "H 1.585 -3.091 1.494", "H 3.022 -1.736 -1.552", "H 3.824 -0.490 0.345", "H 2.763 1.818 -2.243", "H 0.550 3.876 -0.231", "H 2.293 2.974 1.164", "H -0.912 2.523 2.800", "H 1.577 -0.027 3.460", "H -0.615 -1.022 3.514", "H -2.979 2.306 -0.166", "H -3.434 0.418 1.254", "H -2.968 -0.747 -2.151", "H -0.719 1.867 -3.280", "H 0.240 -0.282 -3.787"], "the reactants' complex": ["O -1.777 -0.117 -0.280", "Si -0.961 -0.461 1.075", "Si 0.197 1.415 1.923", "Si 1.728 2.206 0.330", "Si 3.249 0.502 -0.218", "Si 4.455 -0.049 1.720", "Si 2.984 -0.802 3.387", "Si 1.408 0.870 3.861", "Si 1.857 -2.705 2.603", "Si 0.628 -2.162 0.679", "Si 2.109 -1.406 -0.976", "O -2.496 -2.063 -1.934", "N -0.921 1.107 -2.498", "O -3.846 1.495 -0.397", "O -4.894 1.231 -2.896", "O -2.873 -0.291 -4.044", "H -1.171 0.657 -1.558", "H -1.859 -0.938 2.178", "H -0.757 2.518 2.252", "H 1.015 2.660 -0.897", "H 2.482 3.378 0.858", "H 4.193 0.982 -1.270", "H 5.455 -1.111 1.415", "H 5.202 1.146 2.205", "H 3.754 -1.138 4.621", "H 2.105 2.077 4.390", "H 0.484 0.388 4.927", "H 0.945 -3.215 3.665", "H 2.842 -3.784 2.306", "H -0.051 -3.396 0.176", "H 1.352 -1.070 -2.216", "H 3.102 -2.458 -1.337", "H -1.727 -2.643 -2.033", "H -2.210 -1.363 -1.273", "H -3.633 0.242 -3.709", "H -1.045 2.123 -2.451", "H 0.051 0.901 -2.745", "H -4.475 1.241 0.295", "H -3.070 0.862 -0.299", "H -4.536 1.356 -1.978", "H -4.960 2.125 -3.264", "H -2.773 -1.012 -3.376", "H -1.562 0.702 -3.216"], "saddle 1": ["O -1.781 1.772 0.876", "Si -1.487 0.181 0.381", "Si 0.557 -0.849 0.977", "Si 2.462 0.499 0.717", "Si 2.980 0.905 -1.533", "Si 3.240 -1.141 -2.654", "Si 1.254 -2.382 -2.505", "Si 0.874 -2.835 -0.238", "Si -0.549 -1.102 -3.284", "Si -0.794 0.826 -1.958", "Si 1.152 2.049 -2.449", "O -1.489 4.065 -0.597", "N -2.561 -2.854 2.196", "O -1.156 0.508 4.358", "O -2.295 -0.370 1.995", "O -0.331 2.726 2.994", "H -1.625 2.505 0.236", "H -2.516 -0.680 -0.283", "H 0.552 -1.265 2.416", "H 3.617 -0.161 1.394", "H 2.253 1.805 1.411", "H 4.246 1.692 -1.630", "H 4.372 -1.915 -2.066", "H 3.580 -0.885 -4.083", "H 1.405 -3.658 -3.267", "H 2.028 -3.594 0.327", "H -0.329 -3.705 -0.088", "H -0.340 -0.807 -4.734", "H -1.772 -1.958 -3.210", "H -1.895 1.578 -2.660", "H 1.120 3.412 -1.834", "H 1.388 2.269 -3.908", "H -2.055 4.097 -1.384", "H -0.591 4.201 -0.941", "H -1.848 -3.253 2.814", "H -3.477 -3.119 2.567", "H -2.455 -3.300 1.280", "H -0.404 -0.081 4.523", "H -0.757 1.328 3.974", "H -1.901 -0.044 2.843", "H -2.427 -1.550 2.101", "H -0.845 2.416 2.208", "H 0.597 2.675 2.718"], "intermediate 1": ["O 0.126 1.758 -1.521", "Si 1.558 0.939 -1.700", "Si 1.296 -1.391 -1.807", "Si 1.659 -2.462 0.259", "Si -0.267 -3.162 1.397", "Si -1.630 -4.315 -0.123", "Si -2.470 -2.773 -1.675", "Si -0.677 -1.965 -2.962", "Si -3.533 -1.011 -0.540", "Si -1.864 0.241 0.541", "Si -1.386 -1.288 2.260", "O -0.468 3.187 2.136", "N 1.641 1.331 2.255", "O 2.587 1.275 -0.440", "O 0.368 4.201 -0.293", "O 3.092 3.877 -0.069", "H -0.518 1.305 -0.880", "H 2.140 1.489 -2.953", "H 2.422 -1.839 -2.686", "H 2.463 -1.557 1.130", "H 2.516 -3.653 -0.017", "H 0.177 -4.099 2.476", "H -2.760 -4.967 0.601", "H -0.863 -5.400 -0.801", "H -3.389 -3.483 -2.619", "H -0.306 -3.014 -3.959", "H -1.114 -0.775 -3.750", "H -4.236 -0.208 -1.591", "H -4.636 -1.626 0.269", "H -2.734 1.193 1.356", "H -2.529 -1.798 3.084", "H -0.438 -0.704 3.268", "H -1.270 2.675 1.940", "H -0.244 3.632 1.284", "H 0.843 2.015 2.250", "H 1.325 0.437 2.643", "H 2.404 1.694 2.835", "H 2.878 2.226 -0.348", "H 1.984 1.194 1.280", "H -0.086 4.929 -0.744", "H 0.208 3.394 -0.842", "H 3.578 4.327 -0.776", "H 2.154 4.170 -0.170"], "saddle 2": ["O 0.016 1.743 -1.397", "Si 1.425 1.006 -1.710", "Si 1.326 -1.346 -1.815", "Si 1.637 -2.450 0.238", "Si -0.328 -2.945 1.417", "Si -1.683 -4.206 -0.024", "Si -2.398 -2.829 -1.782", "Si -0.534 -2.126 -3.031", "Si -3.589 -1.019 -0.880", "Si -2.130 0.354 0.354", "Si -1.473 -1.029 2.143", "O -0.041 3.087 2.484", "N 2.012 1.210 2.223", "O 2.586 1.343 -0.551", "O 0.176 4.016 -0.068", "O 2.917 3.993 -0.106", "H -0.850 1.111 -0.648", "H 1.955 1.501 -3.017", "H 2.517 -1.732 -2.638", "H 2.563 -1.648 1.089", "H 2.329 -3.743 -0.041", "H 0.058 -3.788 2.590", "H -2.868 -4.735 0.710", "H -0.925 -5.381 -0.543", "H -3.264 -3.624 -2.706", "H -0.083 -3.289 -3.851", "H -0.955 -1.068 -3.995", "H -4.199 -0.268 -2.021", "H -4.737 -1.587 -0.108", "H -3.047 1.352 1.025", "H -2.615 -1.507 2.983", "H -0.563 -0.305 3.083", "H -0.916 2.691 2.616", "H -0.063 3.471 1.572", "H 1.217 1.883 2.367", "H 1.759 0.289 2.593", "H 2.845 1.549 2.716", "H 2.820 2.305 -0.451", "H 2.221 1.139 1.201", "H -0.402 4.695 -0.445", "H 0.058 3.192 -0.631", "H 3.281 4.518 -0.834", "H 1.946 4.178 -0.110"], "the products' complex": ["O 2.459 -2.183 1.179", "Si 1.039 -2.002 2.031", "Si -0.646 -1.412 0.472", "Si -0.082 -2.215 -1.658", "Si -1.573 -1.530 -3.354", "Si -3.336 -0.286 -2.430", "Si -2.470 1.581 -1.299", "Si -0.956 0.912 0.382", "Si -1.277 2.917 -2.814", "Si 0.503 1.649 -3.671", "Si -0.376 -0.180 -4.853", "O 3.122 0.221 0.027", "N -0.831 0.321 4.406", "O 2.649 -1.255 5.368", "O 1.140 -0.895 3.198", "O 2.426 1.321 2.443", "H 1.317 1.137 -2.535", "H 0.789 -3.374 2.565", "H -1.977 -1.995 0.827", "H -0.021 -3.705 -1.635", "H 1.281 -1.729 -2.009", "H -2.122 -2.720 -4.067", "H -4.108 -1.136 -1.480", "H -4.270 0.157 -3.503", "H -3.589 2.364 -0.698", "H -1.444 1.409 1.699", "H 0.348 1.581 0.120", "H -2.143 3.362 -3.942", "H -0.768 4.133 -2.120", "H 1.389 2.476 -4.536", "H 0.718 -0.972 -5.481", "H -1.258 0.327 -5.942", "H 2.752 -1.378 0.684", "H 2.876 0.741 0.834", "H -0.727 0.219 5.420", "H -0.813 1.319 4.168", "H -1.740 -0.063 4.126", "H 2.108 -1.132 4.537", "H 3.484 -0.799 5.186", "H 2.472 0.476 -0.646", "H -0.024 -0.205 3.885", "H 1.765 2.025 2.362", "H 1.915 0.517 2.753"], "saddle 3": ["O 0.514 1.689 1.854", "Si -0.239 0.241 1.235", "Si 1.551 -1.273 1.359", "Si 3.463 0.042 0.989", "Si 3.302 1.089 -1.110", "Si 3.259 -0.604 -2.737", "Si 1.378 -1.972 -2.408", "Si 1.526 -2.949 -0.278", "Si -0.545 -0.638 -2.591", "Si -0.529 1.040 -0.955", "Si 1.354 2.379 -1.383", "O -3.646 2.270 1.484", "N -3.791 -0.422 0.248", "O -1.719 -3.128 2.783", "O -1.604 -1.608 0.588", "O -1.287 3.720 1.641", "H 0.816 1.647 2.774", "H -1.360 0.127 2.193", "H 1.638 -1.906 2.711", "H 4.698 -0.796 0.980", "H 3.632 1.058 2.064", "H 4.505 1.944 -1.338", "H 4.498 -1.427 -2.653", "H 3.209 -0.004 -4.101", "H 1.348 -3.039 -3.451", "H 2.785 -3.743 -0.206", "H 0.394 -3.894 -0.072", "H -0.560 -0.008 -3.942", "H -1.766 -1.486 -2.487", "H -1.769 1.857 -1.093", "H 1.390 3.577 -0.501", "H 1.339 2.872 -2.791", "H -4.325 2.880 1.161", "H -2.814 2.803 1.503", "H -3.739 0.527 0.658", "H -4.009 -0.327 -0.748", "H -4.567 -0.921 0.690", "H -0.844 -3.080 3.194", "H -1.649 -2.562 1.960", "H -1.452 -2.182 -0.175", "H -2.733 -1.031 0.400", "H -0.571 3.042 1.728", "H -1.082 4.196 0.822"], "intermediate 2": ["O -1.447 1.710 -2.172", "Si -1.060 1.351 -0.450", "Si -1.075 -0.999 -0.769", "Si 0.813 -2.227 -0.097", "Si 1.153 -2.192 2.223", "Si -0.727 -3.151 3.248", "Si -2.637 -1.908 2.690", "Si -2.898 -1.971 0.360", "Si -2.297 0.327 3.310", "Si -0.523 1.206 2.038", "Si 1.343 0.051 2.878", "O 1.257 3.562 -2.895", "N 2.897 1.162 -0.786", "O 0.333 1.239 -4.054", "O 2.529 -0.140 -3.242", "O 0.359 2.278 -0.576", "H -2.342 1.430 -2.410", "H -2.369 1.924 0.017", "H -1.280 -1.376 -2.208", "H 2.041 -1.727 -0.780", "H 0.634 -3.640 -0.546", "H 2.367 -2.994 2.564", "H -0.546 -3.168 4.729", "H -0.883 -4.569 2.813", "H -3.834 -2.509 3.353", "H -4.162 -1.270 -0.013", "H -3.057 -3.389 -0.080", "H -2.105 0.390 4.791", "H -3.567 1.067 3.035", "H -0.364 2.594 2.610", "H 1.527 0.111 4.361", "H 2.616 0.578 2.292", "H 0.759 4.336 -3.198", "H 0.991 2.835 -3.503", "H -0.409 1.338 -3.383", "H 2.829 0.640 -1.695", "H 3.210 0.532 -0.041", "H 1.697 0.284 -3.572", "H -0.087 1.102 -4.915", "H 3.571 1.929 -0.876", "H 2.291 -1.063 -3.067", "H 1.950 1.552 -0.559", "H 0.501 2.765 -1.422"], "saddle 4": ["O 0.828 2.758 0.283", "Si 1.051 1.126 -0.102", "Si -0.954 0.367 -1.061", "Si -0.634 -0.007 -3.358", "Si 0.156 -2.164 -3.810", "Si -1.511 -3.623 -3.038", "Si -1.520 -3.572 -0.694", "Si -2.034 -1.403 0.048", "Si 0.630 -4.106 0.078", "Si 1.954 -2.211 -0.355", "Si 2.184 -2.521 -2.679", "O -0.022 5.204 3.660", "N -1.392 3.243 2.127", "O -0.633 0.822 3.361", "O 1.367 0.570 1.440", "O 2.111 3.931 2.480", "H 0.785 3.384 -0.456", "H 2.230 1.058 -0.998", "H -1.887 1.537 -0.955", "H 0.311 1.027 -3.873", "H -1.934 0.215 -4.056", "H 0.295 -2.310 -5.292", "H -1.236 -5.016 -3.496", "H -2.839 -3.238 -3.600", "H -2.592 -4.483 -0.186", "H -1.750 -1.299 1.509", "H -3.501 -1.164 -0.109", "H 0.494 -4.371 1.546", "H 1.005 -5.434 -0.512", "H 3.318 -2.763 0.039", "H 2.688 -3.854 -3.148", "H 3.143 -1.535 -3.275", "H 0.812 4.784 3.332", "H -0.028 5.043 4.616", "H -2.363 3.382 1.833", "H -0.767 3.201 1.304", "H -1.072 4.024 2.740", "H 0.097 0.680 2.716", "H -1.234 0.074 3.216", "H 1.573 -0.389 1.372", "H -1.285 2.338 2.640", "H 1.695 3.496 1.702", "H 2.460 3.201 3.014"]}, "notes_on_the_results": {"doubts": ["For saddle 4: the surface is so flat that the vibrations don't confirm it as a saddle."]}, "run_times": ["search by a learned potential (OrbMol-v2) plus a model of solvation (43 atoms): 1,369 s on 32 vCPUs (AMD EPYC).", "convergence of saddles, with the descents to their ends, by B3LYP-D4 in C-PCM water, in PySCF, 6 runs (43 atoms): 2,225 to 6,894 s each on 32 vCPUs (AMD EPYC, Intel Xeon).", "relaxation of the lowest candidates by B3LYP-D4 in C-PCM water, in PySCF, 4 runs (43 atoms): 1,162 to 1,936 s each on 32 vCPUs (AMD EPYC, Intel Xeon).", "vibrations by B3LYP-D4 in C-PCM water, in PySCF, 26 runs (27 to 43 atoms): 805 to 2,414 s each on 32 vCPUs (AMD EPYC, Intel Xeon).", "def2-TZVPD single points in PySCF, in four functionals in SMD water, and in ωB97M-V also in C-PCM and a vacuum, 9 runs (43 atoms): 1,071 to 1,637 s each on 16 vCPUs (AMD EPYC, Intel Xeon).", "search by a learned potential (OrbMol-v2) plus a model of solvation, 3 runs (16 to 30 atoms): 56 to 433 s each on 16 vCPUs (AMD EPYC, Intel Xeon).", "relaxation of the lowest candidates by B3LYP-D4 in C-PCM water, in PySCF, 2 runs (27 to 30 atoms): 231 to 725 s each on 16 vCPUs (AMD EPYC).", "relaxation of the lowest candidates by B3LYP-D4 in C-PCM water, in PySCF, 2 runs (3 to 16 atoms): 17 to 155 s each on 4 vCPUs (AMD EPYC).", "vibrations by B3LYP-D4 in C-PCM water, in PySCF, 2 runs (3 to 16 atoms): 7 to 267 s each on 4 vCPUs (AMD EPYC).", "search by a learned potential (OrbMol-v2) plus a model of solvation (3 atoms): 10 s on 4 vCPUs (AMD EPYC).", "def2-TZVPD single points in PySCF, in four functionals in SMD water, and in ωB97M-V also in C-PCM and a vacuum, 2 runs (27 to 30 atoms): 688 to 955 s each on 8 vCPUs (AMD EPYC, Intel Xeon).", "def2-TZVPD single points in PySCF, in four functionals in SMD water, and in ωB97M-V also in C-PCM and a vacuum, 2 runs (3 to 16 atoms): 18 to 152 s each on 4 vCPUs (AMD EPYC)."]}